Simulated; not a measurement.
{"material": "amorphous SiO₂/largely crystalline HfO₂ with an oxide layer of 75% Ag and 25% C", "family": "dipole layers between amorphous silica and largely crystalline hafnia", "design": {"dopant": "C", "codopant": "Ag", "share": 75}, "added_cations_1e14_per_cm2": {"Ag": 5.44, "C": 1.81}, "method": "Learned potentials made this structure. NEP89 quenched the two films, and PET-MAD relaxed them, and then, with every mass set to 25 u, melted the middle of the stack at 5000 K, held it at 3200 K for 4.5 ps, cooled it to 1400 K in 9 ps and then to 100 K, and relaxed it. r²SCAN at 500 eV (PAW, Γ point, dipole correction) then relaxed it for up to 12 steps, towards 0.12 eV/Å. Atoms tagged 0 stayed where the potentials put them, and those tagged 2 moved as one body. The undoped stacks' and crystalline oxides' values were calculated beforehand in the DFT code, with the same PAW files. A threshold shift is the vacuum step of a blank, which is the same stack with a layer of HfO₂, less this stack's. In trials with C alone, no chain of bonds joined the silica to the hafnia in 12 of 16 cells. The shift of such a cell is that of two separate faces with the oxide between them, and not of a bonded gate stack. About half of the carbon was free CO₂.", "check_against_measurements": "This method missed its check: for six elements, differences between mean shifts were 0.32 V off, where 0.25 was allowed and predicting no change gives 0.44. That supports a large change's direction, and not its size. The other quantities are unchecked. No measured shift was compared for Ag. No measured shift was compared for C.", "limits": "There is no silicon channel, gate metal or fixed charge, and the layer was put at the interface by hand. The potentials have no explicit long-range electrostatics. PET-MAD's energies favour large dipoles more than r²SCAN's do, so it probably exaggerates differences between layers. The slab's free faces can set its gap. The melt's height is fixed by an assumed volume for each oxide, which the added thickness mostly repeats.", "note": "This is one small glass. Its step scatters from glass to glass by 0.6 to 1.2 V, depending on the layer, so only the mean of many is a prediction. A state's shares are as the DFT code divides it among the atoms, and another division would give other shares.", "zero_of_the_shifts": "The blank only adds HfO₂ to HfO₂, which should shift nothing, yet its vacuum step lies 0.26 ± 0.05 V from that of the stack with no layer, for an unknown cause. So the zero of these shifts is unsure by about that much, and those from the blank were mostly more negative than the measured ones.", "threshold_shift_of_all_cells_V": {"mean": -0.906, "standard_error": 0.093, "cells": 125, "mean_from_the_stack_with_no_layer": -0.631}, "r2SCAN": {"vacuum_step_hafnia_less_silica_eV": -0.034, "slab_gap_eV": 2.765, "highest_filled_state_shares": {"O": 0.5, "Si": 0.0, "Hf": 0.02, "Ag": 0.48, "C": 0.01}, "lowest_empty_state_shares": {"O": 0.43, "Si": 0.04, "Hf": 0.02, "Ag": 0.5, "C": 0.01}, "threshold_shift_V": -1.593, "largest_force_left_eV_per_angstrom": 0.037, "dopants": {"Ag": {"effective_coordination_number": 2.48, "oxygen_bond_angstrom": 2.196, "share_of_its_oxygens_on_Si": 0.33, "share_of_its_oxygens_on_Hf": 0.44}, "C": {"effective_coordination_number": 3.0, "oxygen_bond_angstrom": 1.288, "share_of_its_oxygens_on_Si": 0.0, "share_of_its_oxygens_on_Hf": 0.67}}, "Si_O_Si_bridges": 47, "oxygens_on_one_Si": 2, "O_O_bonds": 0}, "structure_from_the_learned_potentials": {"cell_angstrom": [10.5, 10.5, 29.0], "elements": "O O O Si O Si Si Si O O O O O O Si O Si Si O O O O O O Si O Si O O Si Si Si O Si O O O Si Si O O O O O O O O Si O O O Si O Si O O O O O O Si O Si O Si O Si O Si O Si O O O O O O O Hf O O O O O O Hf Hf Hf O Hf O Hf O O Hf O O O O O O O O O O Hf O O Hf O O O O Hf O Hf Hf O O O O Hf O Hf O O Hf O O O Hf Hf O O Hf Hf Hf Hf O Hf Hf O O Hf Ag C O C O O Ag Ag Ag O O Ag O Ag O", "tags": "101000111111111001111000110001010101111100111011101011100000001001110000112112112122122211111222121211211222112211112222212112211111212222212221111111111111111", "positions_angstrom": [[5.709, 7.806, 11.408], [4.009, 0.845, 5.733], [1.066, 1.338, 11.995], [4.506, 9.771, 5.848], [3.148, 3.468, 6.2], [2.521, 4.906, 6.797], [3.386, 4.901, 9.744], [9.054, 2.966, 9.222], [5.385, 10.398, 12.302], [10.018, 5.837, 10.773], [9.078, 2.21, 12.366], [1.263, 8.402, 14.609], [2.142, 5.538, 10.508], [8.588, 7.244, 12.363], [5.204, 1.487, 12.07], [4.399, 2.02, 8.093], [7.486, 9.611, 6.04], [3.938, 1.937, 9.641], [3.643, 1.633, 12.557], [2.979, 0.725, 10.222], [7.674, 9.632, 11.887], [7.993, 0.663, 5.898], [10.472, 0.589, 6.283], [8.596, 8.468, 5.625], [6.174, 9.366, 11.345], [7.372, 6.092, 10.292], [9.773, 7.464, 6.181], [3.448, 8.718, 5.137], [9.188, 4.302, 8.31], [2.502, 0.658, 11.799], [3.411, 1.947, 6.796], [8.526, 5.928, 11.421], [0.634, 7.739, 5.292], [0.08, 2.584, 11.761], [2.069, 1.305, 7.454], [10.249, 9.293, 12.56], [1.278, 7.174, 12.342], [8.982, 8.717, 11.766], [0.988, 6.565, 10.876], [7.775, 3.02, 10.243], [2.666, 6.396, 6.089], [0.243, 10.16, 8.678], [9.216, 8.621, 10.155], [3.217, 3.326, 10.036], [0.637, 3.88, 12.529], [9.349, 5.873, 6.108], [5.938, 9.803, 9.797], [1.192, 8.654, 13.04], [1.123, 7.815, 9.837], [8.902, 1.745, 8.177], [5.297, 1.864, 10.508], [9.834, 4.478, 6.822], [4.775, 5.496, 10.354], [7.788, 3.058, 11.87], [10.37, 2.802, 10.159], [1.863, 9.152, 6.977], [10.144, 7.732, 7.758], [6.03, 9.548, 5.267], [9.42, 3.087, 6.017], [0.948, 4.583, 6.971], [9.185, 1.55, 6.576], [3.348, 5.159, 8.154], [5.864, 6.682, 10.215], [7.209, 9.273, 7.602], [2.166, 7.961, 5.863], [6.419, 2.48, 12.649], [10.428, 8.61, 9.082], [8.047, 4.62, 12.3], [1.078, 0.036, 7.338], [4.611, 9.432, 7.446], [5.838, 8.989, 8.4], [5.655, 7.423, 8.789], [8.594, 2.512, 18.138], [8.666, 9.602, 18.202], [1.676, 4.344, 23.811], [5.686, 2.566, 18.251], [0.593, 7.871, 20.214], [4.115, 0.835, 23.861], [9.769, 0.845, 18.628], [8.344, 4.315, 19.855], [1.711, 2.598, 21.854], [8.668, 6.213, 18.219], [1.675, 0.844, 23.807], [6.928, 7.839, 23.812], [0.572, 0.832, 20.218], [5.553, 4.338, 22.338], [0.304, 4.341, 22.335], [8.221, 6.088, 23.435], [3.407, 6.135, 18.238], [7.16, 2.604, 19.694], [9.813, 4.685, 16.332], [4.609, 7.796, 18.502], [0.63, 9.612, 18.234], [4.118, 4.337, 23.862], [5.552, 0.837, 22.338], [9.366, 0.84, 23.863], [3.083, 0.976, 19.612], [1.713, 9.589, 21.853], [5.904, 9.571, 18.215], [9.368, 4.339, 23.861], [0.565, 4.367, 20.121], [3.1, 7.865, 19.976], [9.684, 2.592, 22.045], [4.926, 5.163, 16.241], [8.388, 7.877, 20.092], [8.219, 9.587, 23.437], [9.689, 9.592, 22.048], [4.436, 2.587, 22.048], [7.235, 9.586, 19.753], [5.941, 6.114, 18.344], [6.963, 6.09, 21.852], [9.687, 6.09, 22.042], [4.036, 1.18, 16.483], [4.651, 4.481, 18.352], [5.837, 7.878, 20.193], [9.787, 4.321, 18.35], [8.218, 2.589, 23.438], [4.438, 9.586, 22.045], [6.964, 9.584, 21.854], [6.927, 4.341, 23.808], [1.677, 7.838, 23.805], [4.698, 0.684, 18.406], [1.714, 6.086, 21.849], [1.996, 6.083, 19.69], [3.398, 9.488, 18.08], [4.438, 6.087, 22.045], [0.302, 0.843, 22.338], [5.824, 0.805, 20.177], [3.113, 4.193, 19.723], [5.822, 4.33, 20.165], [2.007, 9.59, 19.694], [1.859, 2.626, 19.746], [9.369, 7.837, 23.858], [8.344, 0.855, 20.041], [0.304, 7.838, 22.333], [5.556, 7.836, 22.338], [2.968, 6.086, 23.434], [2.968, 2.589, 23.436], [4.118, 7.836, 23.862], [7.292, 6.092, 19.777], [2.969, 9.586, 23.436], [6.961, 2.588, 21.855], [6.924, 0.838, 23.808], [9.812, 7.88, 18.653], [2.361, 3.584, 13.782], [5.311, 6.354, 15.858], [3.311, 3.138, 17.24], [3.721, 2.408, 16.25], [6.196, 6.401, 14.912], [3.86, 2.86, 15.075], [0.587, 6.589, 15.739], [10.259, 4.184, 14.413], [2.428, 9.152, 16.191], [0.66, 6.23, 18.201], [4.839, 7.428, 16.347], [5.904, 4.003, 14.452], [2.35, 9.672, 12.431], [8.01, 5.572, 15.671], [0.592, 2.537, 18.214]]}, "structure_after_r2SCAN": {"cell_angstrom": [10.5, 10.5, 29.0], "elements": "O O O Si O Si Si Si O O O O O O Si O Si Si O O O O O O Si O Si O O Si Si Si O Si O O O Si Si O O O O O O O O Si O O O Si O Si O O O O O O Si O Si O Si O Si O Si O Si O O O O O O O Hf O O O O O O Hf Hf Hf O Hf O Hf O O Hf O O O O O O O O O O Hf O O Hf O O O O Hf O Hf Hf O O O O Hf O Hf O O Hf O O O Hf Hf O O Hf Hf Hf Hf O Hf Hf O O Hf Ag C O C O O Ag Ag Ag O O Ag O Ag O", "tags": "101000111111111001111000110001010101111100111011101011100000001001110000112112112122122211111222121211211222112211112222212112211111212222212221111111111111111", "positions_angstrom": [[5.741, 7.836, 11.413], [4.009, 0.845, 5.733], [1.131, 1.429, 12.023], [4.506, 9.771, 5.848], [3.148, 3.468, 6.2], [2.521, 4.906, 6.797], [3.408, 4.95, 9.754], [9.083, 2.967, 9.235], [5.397, 10.439, 12.294], [10.045, 5.875, 10.817], [9.157, 2.307, 12.402], [1.456, 8.849, 14.513], [2.178, 5.604, 10.527], [8.605, 7.308, 12.366], [5.267, 1.54, 12.092], [4.399, 2.02, 8.093], [7.486, 9.611, 6.04], [3.994, 1.998, 9.652], [3.697, 1.696, 12.565], [3.012, 0.811, 10.192], [7.691, 9.698, 11.845], [7.993, 0.663, 5.898], [10.472, 0.589, 6.283], [8.596, 8.468, 5.625], [6.181, 9.407, 11.345], [7.401, 6.128, 10.3], [9.773, 7.464, 6.181], [3.448, 8.718, 5.137], [9.188, 4.302, 8.31], [2.561, 0.761, 11.767], [3.411, 1.947, 6.796], [8.546, 5.981, 11.442], [0.634, 7.739, 5.292], [0.141, 2.667, 11.775], [2.069, 1.305, 7.454], [10.286, 9.367, 12.464], [1.314, 7.265, 12.371], [8.988, 8.773, 11.738], [1.013, 6.613, 10.918], [7.83, 3.061, 10.274], [2.666, 6.396, 6.089], [0.243, 10.16, 8.678], [9.182, 8.616, 10.122], [3.262, 3.381, 10.052], [0.709, 3.98, 12.489], [9.349, 5.873, 6.108], [5.923, 9.814, 9.787], [1.261, 8.81, 12.943], [1.114, 7.842, 9.849], [8.902, 1.745, 8.177], [5.345, 1.914, 10.517], [9.834, 4.478, 6.822], [4.802, 5.528, 10.361], [7.833, 3.091, 11.907], [10.41, 2.816, 10.156], [1.863, 9.152, 6.977], [10.144, 7.732, 7.758], [6.03, 9.548, 5.267], [9.42, 3.087, 6.017], [0.948, 4.583, 6.971], [9.185, 1.55, 6.576], [3.348, 5.159, 8.154], [5.892, 6.711, 10.226], [7.209, 9.273, 7.602], [2.166, 7.961, 5.863], [6.495, 2.488, 12.644], [10.418, 8.614, 9.084], [8.034, 4.683, 12.333], [1.078, 0.036, 7.338], [4.611, 9.432, 7.446], [5.838, 8.989, 8.4], [5.655, 7.423, 8.789], [8.866, 3.501, 17.972], [8.956, 10.603, 18.018], [1.989, 5.361, 23.609], [5.976, 3.583, 18.038], [0.902, 8.885, 20.0], [4.428, 1.852, 23.658], [10.047, 1.842, 18.444], [8.638, 5.318, 19.689], [2.024, 3.614, 21.652], [8.962, 7.193, 18.009], [1.988, 1.861, 23.605], [7.241, 8.856, 23.609], [0.877, 1.823, 20.013], [5.866, 5.355, 22.135], [0.618, 5.358, 22.133], [8.534, 7.104, 23.233], [3.703, 7.156, 18.015], [7.434, 3.608, 19.497], [10.027, 5.448, 16.175], [4.91, 8.818, 18.284], [0.923, 10.603, 18.014], [4.431, 5.354, 23.659], [5.865, 1.853, 22.136], [9.679, 1.857, 23.661], [3.378, 1.998, 19.352], [2.026, 10.606, 21.651], [6.199, 10.592, 18.006], [9.682, 5.356, 23.659], [0.876, 5.364, 19.948], [3.404, 8.889, 19.748], [9.997, 3.609, 21.843], [5.294, 6.23, 15.995], [8.69, 8.876, 19.884], [8.532, 10.604, 23.234], [10.002, 10.609, 21.845], [4.749, 3.604, 21.846], [7.527, 10.593, 19.55], [6.237, 7.14, 18.12], [7.276, 7.107, 21.65], [10.0, 7.106, 21.84], [4.477, 2.214, 16.185], [4.953, 5.504, 18.079], [6.142, 8.89, 19.982], [10.069, 5.293, 18.217], [8.531, 3.606, 23.236], [4.751, 10.603, 21.843], [7.277, 10.6, 21.652], [7.24, 5.358, 23.606], [1.99, 8.855, 23.603], [4.994, 1.698, 18.158], [2.027, 7.103, 21.647], [2.308, 7.085, 19.481], [3.683, 10.504, 17.828], [4.751, 7.104, 21.843], [0.615, 1.86, 22.136], [6.115, 1.82, 19.953], [3.404, 5.166, 19.418], [6.115, 5.358, 19.94], [2.301, 10.603, 19.468], [2.145, 3.625, 19.566], [9.682, 8.854, 23.656], [8.644, 1.854, 19.864], [0.618, 8.855, 22.131], [5.869, 8.853, 22.136], [3.282, 7.103, 23.231], [3.281, 3.606, 23.234], [4.431, 8.853, 23.66], [7.576, 7.096, 19.567], [3.282, 10.602, 23.233], [7.274, 3.604, 21.653], [7.238, 1.855, 23.606], [10.102, 8.872, 18.457], [2.602, 4.008, 13.489], [5.672, 7.432, 15.646], [3.718, 4.206, 16.807], [4.168, 3.427, 15.889], [6.598, 7.531, 14.756], [4.334, 3.825, 14.674], [0.727, 7.188, 15.587], [10.51, 4.621, 14.367], [2.634, 9.808, 16.029], [0.944, 7.19, 18.034], [5.136, 8.484, 16.13], [6.312, 4.999, 14.262], [2.415, 9.727, 12.23], [8.34, 6.532, 15.464], [0.883, 3.536, 18.033]]}, "run_times": ["melt and quench of 2 cells with the learned potential PET-MAD, 64 runs (159 atoms): 2,135 to 7,452 s each on 4 vCPUs (AMD EPYC, Intel Xeon).", "r²SCAN relaxation, 126 runs (159 atoms): 114 to 886 s each on 16 vCPUs (AMD EPYC, Intel Xeon).", "HSE06 single point, 4 runs (159 atoms): 567 to 666 s each on 16 vCPUs (AMD EPYC, Intel Xeon)."]}